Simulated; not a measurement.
{"formula": "Ni3Co2Se8", "space_group": "C2/m", "property": "band gap", "method": {"name": "HSE06, without phonons or spin–orbit coupling", "program": "dft", "known_error": "In our tests HSE06 left no gap in two magnets that are measured to have one of about 1 eV or more."}, "notes": ["The calculation keeps the crystal's symmetry, so it could miss a gap that needs orbitals or charges to order, or atoms to pair.", "The remaining notes are on the crystal's structure and ground state.", "Without a U, r²SCAN can turn an insulating sulfide or selenide with moments into a metal, as r²SCAN did GaV₄S₈ in our tests, though most such metals had no gap in HSE06 either.", "r²SCAN can give a metal moments that are too large, or that the real one lacks, and can choose the wrong order."], "caution": "Some of these results are doubtful; see the notes after them.", "structure": {"cell": {"a": 10.601, "b": 7.071, "c": 8.072, "beta": 130.34}, "sites": [["Ni", "2a", 0, 0, 0], ["Ni", "4h", 0, 0.2584, 0.5], ["Co", "4i", 0.2626, 0, 0.0098], ["Se", "4i", 0.0236, 0, 0.3255], ["Se", "4i", 0.4673, 0, 0.6685], ["Se", "8j", 0.2132, 0.2486, 0.165]], "relaxed_in": "r²SCAN", "starting_structure": "a calculated one from the Alexandria database"}, "values": {"band_gap_eV": 0.0, "sizes_of_the_largest_moments_within_atomic_spheres_μB": {"Ni": 1.23, "Co": 0.28, "Se": 0.15}}, "ground_state": {"method": "r²SCAN", "program": "dft", "energy_above_hull_meV_per_atom": 26, "band_gap_eV": 0.0, "magnetic_order": "antiferromagnetic", "kind_of_order_is_decided_in_this_method": false}, "notes_on_the_results": {"notes": ["The moments change markedly in HSE06: one on Ni is 0.80 μB, against 0.00 μB in r²SCAN.", "HSE06's run for the gap ends with other moments than the ground state's: the net moment per formula unit goes from 0.00 to 0.61 μB and the moment on one Ni goes from 0.00 to 0.80 μB.", "The remaining notes are on the crystal's structure and ground state.", "The magnetic order is undecided, since the lowest states are too close to rank with confidence."]}, "run_times": {"this_property": ["HSE06 single point with band energies, 2 runs (26 atoms, 36 k-points, bands at 8 k-points, spin-polarised): 2.7 to 4.9 min each on 32 vCPUs (AMD EPYC).", "PBEsol+U single point, 6 runs (26 atoms, 9 k-points, spin-polarised): 21 to 38 s each on 4 vCPUs (AMD EPYC), summing to 3.0 min.", "PBEsol+U search for the lowest filling of the orbitals (26 atoms, 9 k-points, spin-polarised, light settings): 3.8 min on 4 vCPUs (AMD EPYC).", "Together these used 4.5 vCPU-hours."]}}